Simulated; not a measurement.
{"formula": "NH4BF4", "space_group": "Pnma", "property": "effective masses", "method": {"name": "r²SCAN+rVV10 without spin–orbit coupling or phonons, as the bare bands' conductivity masses, averaged over each edge's carriers at 300 K", "program": "The DFT code and BoltzTraP2 26.3.1"}, "notes": ["A carrier's mass is the harmonic mean over directions.", "The distance to the next band is the least at one k-point, among the states within 0.1 eV of the edge.", "A density-of-states mass gives the effective density of states at 300 K, and can lie under the conductivity mass where a band isn't parabolic.", "The remaining notes are on the crystal's structure and ground state.", "In a crystal of molecules, the gap in r²SCAN+rVV10 was typically 35 to 45% narrower than by G₀W₀ in our tests."], "caution": "Some of these results are doubtful; see the notes after them.", "structure": {"cell": {"a": 8.275, "b": 5.895, "c": 6.916}, "sites": [["N", "4c", 0.1792, 0.25, 0.1826], ["H", "4c", 0.2149, 0.25, 0.3244], ["H", "4c", 0.2786, 0.25, 0.0952], ["H", "8d", 0.1106, 0.1091, 0.156], ["B", "4c", 0.089, 0.25, 0.6934], ["F", "4c", 0.2351, 0.25, 0.5897], ["F", "4c", 0.4592, 0.25, 0.936], ["F", "8d", 0.0829, 0.0565, 0.8113]], "relaxed_in": "r²SCAN+rVV10", "starting_structure": "a measured one from the Crystallography Open Database"}, "values": {"electron_mass_mₑ": 0.6, "electron_masses_by_direction_mₑ": {"along a": 0.6, "along c": 0.6, "along b": 0.61}, "electron_density_of_states_mass_mₑ": 0.6, "effective_density_of_conduction_states_at_300_K_per_cm3": 1.2e+19, "conduction_bottom_at": "Γ", "distance_to_the_next_conduction_band_eV": 1.99, "hole_mass_mₑ": 23, "hole_masses_by_direction_mₑ": {"along a": 20, "along c": 22, "along b": 29}, "hole_density_of_states_mass_mₑ": 17, "effective_density_of_valence_states_at_300_K_per_cm3": 1.8e+21, "valence_top_at": "Γ", "distance_to_the_next_valence_band_eV": 0.0}, "ground_state": {"method": "r²SCAN+rVV10", "program": "dft", "energy_above_hull_meV_per_atom": 0, "magnetic_order": "none"}, "notes_on_the_results": {"notes": ["The remaining notes are on the crystal's structure and ground state.", "The crystal's relaxation moved far from the starting structure.", "Its volume ends 10% smaller and its cell's a ends 9% shorter than in the measured structure from which it began. The calculation leaves out thermal and zero-point expansion."], "on_the_method": {"known_error": "We have no test on crystals of molecules or on bands as narrow as its holes', whose masses depend strongly on the functional, and whose real carriers often hop as small polarons."}}, "run_times": {"this_property": ["r²SCAN+rVV10 single point with band energies, 5 runs (40 atoms, 36 k-points): from 9 s (bands at 39 k-points) to 31 s (bands at 320 k-points) on 16 vCPUs (AMD EPYC), summing to 91 s.", "BoltzTraP2, band interpolation and Boltzmann transport (40 atoms, 13 bands, 228 irreducible k-points): 5 s on 4 vCPUs (Intel Xeon).", "Together these used 25 vCPU-minutes."]}}